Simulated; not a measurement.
{"formula": "Ce3CuGeS7", "space_group": "P6_3", "property": "a calculation that gave no result", "of": {"calculation": "a slab", "settings": {"faces": 3, "most_electrons": 3000, "hybrid_electrons": 1200, "states": true, "thickness": 12, "hybrid": true}, "face": "(0 0 0 1)"}, "method": {"name": "a slab, for the crystal as relaxed in r²SCAN", "program": "dft"}, "notes": ["The remaining notes are on the crystal's structure and ground state.", "r²SCAN leaves the 4f electron of trivalent Ce at the Fermi level, which can make an insulator a metal. A partly filled 4f shell has several states in r²SCAN, and a calculation can end in one that is up to 0.1 eV per atom above the lowest.", "r²SCAN can choose the wrong magnetic order, or give one to a crystal that really has none."], "caution": "Some of these results are doubtful; see the notes after them.", "structure": {"cell": {"a": 10.253, "c": 5.893}, "sites": [["Ce", "6c", 0.1285, 0.3569, 0], ["Cu", "2a", 0, 0, 0.032], ["Ge", "2b", "1/3", "2/3", 0.4169], ["S", "2b", "1/3", "2/3", 0.7883], ["S", "6c", 0.0896, 0.249, 0.5203], ["S", "6c", 0.1057, 0.5836, 0.2678]], "relaxed_in": "r²SCAN", "starting_structure": "a calculated one from the Materials Project"}, "ground_state": {"method": "r²SCAN", "program": "dft", "energy_above_hull_meV_per_atom": 0, "magnetic_order": "ferromagnetic", "kind_of_order_is_decided_in_this_method": false}, "notes_on_the_results": {"notes": ["Those differ slightly, which adds to the error of any difference between the runs, and can by itself fail a check.", "The slab of (0 0 0 1) gave no values. A run needed more time or memory than it was given.", "The remaining notes are on the crystal's structure and ground state.", "The magnetic order is undecided, since the runs disagree on how the lowest states rank.", "Beside the open 4f shell of trivalent Ce, the gap in r²SCAN usually opens at the 4f levels, and one of this size was typically a third of HSE06's in our tests."]}, "run_times": {"this_calculation": ["The learned potential PET-OMat, first guess at the structure, which DFT may not use (24 atoms): 7 s on 4 vCPUs (Intel Xeon).", "The learned potential PET-OMat, screening and relaxations of candidate slabs, 5 runs: from 49 s (at most 96 atoms, 1 face) to 4.1 min (at most 96 atoms, 12 faces) on 16 vCPUs, summing to 9.8 min.", "r²SCAN single point, with its SCF unconverged, 2 runs (spin-polarised, cell with vacuum): 22 min (48 atoms, 15 k-points) and 55 min (72 atoms, 9 k-points) on 16 vCPUs (AMD EPYC).", "r²SCAN single point, unfinished, 2 runs (spin-polarised, cell with vacuum): 5.0 h (72 atoms, 9 k-points) and 5.0 h (144 atoms, 6 k-points) on 32 vCPUs (AMD EPYC).", "r²SCAN relaxation in a fixed cell, with its SCF unconverged, 2 runs (12 k-points, spin-polarised, cell with vacuum): 19 min (48 atoms) and 44 min (72 atoms) on 16 vCPUs (AMD EPYC).", "r²SCAN relaxation in a fixed cell (48 atoms, 12 k-points, spin-polarised, cell with vacuum, 6 steps): 1.8 h on 32 vCPUs (AMD EPYC).", "r²SCAN single point (48 atoms, 15 k-points, spin-polarised, cell with vacuum): 42 min on 32 vCPUs (AMD EPYC).", "r²SCAN single point (24 atoms, 60 k-points, spin-polarised): 19 min on 16 vCPUs (AMD EPYC).", "r²SCAN relaxation in a fixed cell, unfinished (72 atoms, 12 k-points, spin-polarised, cell with vacuum): 5.0 h on 32 vCPUs (AMD EPYC).", "r²SCAN single point, 7 runs (spin-polarised): from 2.9 min (24 atoms, 63 k-points) to 71 min (120 atoms, 9 k-points, cell with vacuum) on 16 vCPUs (AMD EPYC), summing to 3.5 h.", "r²SCAN single point, 3 runs (spin-polarised, cell with vacuum): from 63 min (144 atoms, 18 k-points) to 1.9 h (120 atoms, 30 k-points) on 32 vCPUs, summing to 4.1 h.", "r²SCAN single point with band energies (24 atoms, 45 k-points, bands at 1 k-point, spin-polarised): 7.8 min on 16 vCPUs (AMD EPYC).", "r²SCAN single point with band energies (24 atoms, 16 k-points, bands at 1 k-point, spin-polarised): 26 min on 4 vCPUs (AMD EPYC).", "HSE06 single point with band energies (24 atoms, 16 k-points, bands at 2 k-points, spin-polarised): 49 min on 16 vCPUs (AMD EPYC).", "Together these used 811 vCPU-hours."]}}